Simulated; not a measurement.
{"formula": "YbBr2", "space_group": "Pbca", "property": "electronic permittivity and Born charges", "method": {"name": "HSE06 perturbation theory, with the ions held, on the structure from r²SCAN+rVV10", "program": "dft", "known_error": "In our tests of HSE06 on 19 crystals without moments, the electronic permittivity was typically 2% from the measured one, and at worst 35% too low."}, "notes": ["The structure's stability wasn't tested in HSE06.", "The values leave out spin–orbit coupling.", "The remaining notes are on the crystal's structure and ground state.", "A real form can lie above another if it is made at high pressure or temperature. DFT can also misrank two forms, as r²SCAN puts rutile above anatase, and hcp Co above bcc.", "r²SCAN binds trivalent Yb too weakly, by about 0.6 eV for each Yb atom beyond its usual error, and divalent YbCl₂ by 0.4, in our tests against measurement.", "r²SCAN puts ytterbium's filled 4f states too high, so the real gap may be much wider than r²SCAN's.", "With spin–orbit coupling a gap in r²SCAN+rVV10 is usually too narrow, so it needn't be nearer the real one than the gap without."], "caution": "Some of these results are doubtful; see the notes after them.", "structure": {"cell": {"a": 6.985, "b": 13.496, "c": 7.279}, "sites": [["Yb", "8c", 0.223, 0.1097, 0.0517], ["Br", "8c", 0.0068, 0.0346, 0.7316], ["Br", "8c", 0.1615, 0.7039, 0.3918]], "relaxed_in": "r²SCAN+rVV10", "starting_structure": "a calculated one from the Materials Project"}, "values": {"electronic_permittivity": null, "refractive_index": null, "principal_refractive_indices": null, "birefringence": null, "reflectance_below_the_gap": null, "electronic_polarisability_Å3_per_formula_unit": null, "electronic_permittivity_tensor": null, "born_charges_e": null}, "ground_state": {"method": "r²SCAN+rVV10", "program": "dft", "energy_above_hull_meV_per_atom": 11, "magnetic_order": "none"}, "notes_on_the_results": {"notes": ["The numbers that follow are only as calculated, and are too unsure to count as results. The response to a field didn't converge with the k-points of our usual mesh, and no finer one was run.", "Electronic permittivity ε∞, with the ions held: 3.65 along a, 3.66 along b and 3.71 along c, with a mean of 3.67. Well below the gap and above the vibrations, the mean gives a refractive index of 1.917, and the birefringence is 0.015.", "Born charges in e, as means over directions: Yb +2.47, Br1 −1.23 (principal values −1.48, −1.15 and −1.05), Br2 −1.24 (principal values −1.68, −1.30 and −0.74).", "Where the gap without exact exchange is narrow or closed, as it is here, HSE06's electronic permittivity can be far off.", "The remaining notes are on the crystal's structure and ground state.", "The crystal lies 11 meV per atom above another structure of this formula, one built by analogy with a form of YbI₂, in space group P-3m1.", "The ground state's band edges weren't searched for again with spin–orbit coupling, so its gap with that may be too wide."]}, "run_times": {"this_property": ["HSE06 single point (24 atoms, 18 k-points): 6.6 min on 16 vCPUs (Intel Xeon).", "HSE06 DFPT permittivity and Born charges with their ground state (24 atoms, 18 k-points): 43 min on 32 vCPUs (AMD EPYC).", "r²SCAN DFPT permittivity and Born charges with their ground state, 2 runs (24 atoms): 7.0 min (36 k-points, 144-point k-mesh for the field's response in a reduced basis) and 8.1 min (18 k-points) on 16 vCPUs.", "Together these used 29 vCPU-hours."]}}